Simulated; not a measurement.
{"formula": "PbZrO3", "space_group": "Amm2", "property": "barrier to an ion's migration", "of": {"ion": "Pb", "charge": 2, "mechanism": "vacancy", "path": "the easiest"}, "method": {"name": "HSE06 in a supercell, on paths from nudged elastic bands in the learned potential PET-MAD", "program": "The DFT code, with UPET 0.3.1 and ASE 3.30 for the paths"}, "notes": ["The barrier is the least energy, above the lowest form of one isolated vacancy, at which the hops that were found join into an endless path. The energy to make the vacancy, its binding to other defects, and zero-point motion are left out.", "The potential's own figures and the size corrections come from structures that the learned potential PET-MAD relaxed and DFT didn't. The potential was trained on r²SCAN, and has no notion of charge.", "Each energy has its own size correction, for the strain between the defect and its periodic copies, which the potential finds in a cell of 320 atoms. By a sum over point charges, the charge's interaction with its copies makes the barrier too high by about 0.7 eV divided by the static permittivity, which wasn't calculated.", "HSE06 samples the supercell's whole zone with one special k-point.", "The search follows a limited number of forms and hops, and can miss a lower path.", "Fixed settings of the search for hops, unless a run says otherwise: BFGS relaxes the defect's forms to 0.015 eV/Å or for 150 steps, whichever comes first. Each hop is first relaxed halfway along, in up to 5 of the roomiest ways past the atoms in between. Only hops that may bear on a barrier, and a few more, get a band, by one of those ways. Another way gets one only if its middle lies below that band's top, so a lower way can be missed. A band starts with 5 to 9 images between its ends, and has springs of 1 eV/Å² and the improved tangent. FIRE moves it to 0.3 eV/Å or for 25 steps, and then, with its top image climbing and looser limits for the others, to 0.04 eV/Å or for 80 steps. A band that passes a resting place is split there. A top image that hasn't settled is then moved on its own, by BFGS. A hop is given up if its ends relax to other places, if over 0.12 eV/Å is left on its top image, or if an atom jumps over 2.2 Å between images. In a larger cell BFGS relaxes each form and saddle to 0.01 eV/Å or for 110 steps, with a saddle kept from moving along its band. Any band still running 120 minutes into the search is stopped, and so is any relaxation at 180 minutes.", "Fixed settings of DFT's correction of a hop: it takes up to 10 quasi-Newton steps, which start from the potential's force constants and move no atom over 0.2 Å. They end once the next is predicted to change the energy by under 0.02 eV, or 0.06 after the last that is allowed, and that change is added. A saddle whose first forces reach 0.15 eV/Å (rms) is also tested by a step off it, if any step is left. HSE06 takes its own such steps after the semilocal functional's, from that one's geometry and force constants wherever it has settled the cell.", "The values leave out spin–orbit coupling.", "The remaining notes are on the crystal's structure and ground state.", "A real form can lie above another if it is made at high pressure or temperature. DFT can also misrank two forms, as r²SCAN puts rutile above anatase, and hcp Co above bcc.", "The gap in r²SCAN is typically 20 to 30% too narrow, by our tests.", "With spin–orbit coupling a gap in r²SCAN is usually too narrow, so it needn't be nearer the real one than the gap without."], "caution": "Some of these results are doubtful; see the notes after them.", "values": {"barrier_eV": 2.86, "path_crosses_the_crystal": "along a", "hops_calculated_in_DFT": [{"between": "two Pb sites", "length_Å": 4.13, "direction": "along a", "saddle_above_the_lowest_form_eV": 2.86}, {"between": "two Pb sites", "length_Å": 4.21, "direction": "along ⟨011⟩", "saddle_above_the_lowest_form_eV": 3.06}], "neighbours_of_the_moving_ion": {"at_the_limiting_saddle": "4 O at 2.28 to 2.39 Å and 4 Zr at 3.11 to 3.19 Å", "nearest_other_atom_there": "O at 3.49 Å", "nearest_O_there_had_they_not_moved": "1.93 to 2.28 Å", "nearest_O_when_it_is_on_its_lattice_site": "5 at 2.34 to 2.65 Å"}, "size_correction_in_the_barrier_eV": 0.13, "by_the_learned_potential_alone": {"barrier_eV": 2.76, "energies_along_the_limiting_hop_without_size_correction_eV": [0.0, 0.14, 1.1, 2.63, 1.83, 0.79, 0.31, 0.12, 0.0], "limiting_hop_bows_by_Å": 0.4}}, "structure": {"cell": {"a": 4.134, "b": 5.894, "c": 6.024}, "sites": [["Pb", "2a", 0, 0, 0], ["Zr", "2b", 0.5, 0, 0.4408], ["O", "2a", 0, 0, 0.389], ["O", "4e", 0.5, 0.2342, 0.1516]], "relaxed_in": "r²SCAN", "starting_structure": "a calculated one from the Materials Project"}, "ground_state": {"method": "r²SCAN", "program": "dft", "energy_above_hull_meV_per_atom": 41, "magnetic_order": "none"}, "notes_on_the_results": {"notes": ["The supercell has 80 atoms and repeats every 11.8 Å, with the crystal's lattice held. The vacancy is made by removing Pb²⁺, against a uniform background charge, so no polaron goes with it. The lattice is r²SCAN's, and HSE06's own could give another barrier. The potential has no notion of charge, so its own energies may be those of another charge.", "In PET-MAD the perfect supercell is slightly unstable: relaxed from small random shifts, its atoms end up to 0.28 Å from their sites, and its energy falls by 5.6 meV per atom, or 0.45 eV in all. The hops are those of the distorted supercell, with one of each kind standing for the rest.", "For comparison, r²SCAN by the DFT code puts the limiting saddle 2.90 eV above the same form of the vacancy, with the same correction for the cell's size, where HSE06 has 2.86.", "On the vacancy as r²SCAN had relaxed it, HSE06 found forces of 0.08 eV/Å (rms), and took 1 step, which moved atoms by up to 0.09 Å. On the saddle as r²SCAN had relaxed it, HSE06 found forces of 0.10 eV/Å (rms), and took 2 steps, which moved atoms by up to 0.12 Å.", "Of 5 candidate hops, the potential has a finished band for 2. Those with no finished band include one of 5.89 Å along b, whose roughly relaxed middle lies at 4.84 eV.", "HSE06's barrier was sought only for the easiest path. In the semilocal functional, the easiest path takes 2.90 eV, and joining hops into one network in all three directions takes 3.13 eV, by a calculation that rests partly on structures which only the potential relaxed.", "In the supercell the potential has 2.63 eV for the saddle that limits its own easiest path, and on the same structures, with no atom moved, a second potential, PET-OMat, has 2.40 eV.", "The remaining notes are on the crystal's structure and ground state.", "Another structure of this formula, a measured one (COD 2003071) in space group Pbam, lies 8 meV per atom below the crystal."]}, "run_times": {"this_property": ["HSE06 single point, 8 runs: from 4 s (5 atoms, 36 k-points) to 90 s (79 atoms, 1 k-point, charged cell) on 16 vCPUs (AMD EPYC), summing to 8.2 min.", "r²SCAN single point, 12 runs: from 4 s (5 atoms, 36 k-points) to 35 s (79 atoms, 1 k-point, charged cell) on 4 vCPUs, summing to 4.7 min.", "The learned potential PET-MAD, relaxations and nudged elastic bands for a vacancy's hops, then single points of the smaller cell in PET-OMat (79 atoms, at least 2 paths, minima and saddles relaxed again with 319 atoms): 6.2 min on 16 vCPUs (Intel Xeon).", "The learned potential PET-MAD, finite-difference Hessian to precondition DFT's steps, 3 runs (79 atoms): 65 s to 1.7 min each on 4 vCPUs (AMD EPYC), summing to 3.9 min.", "Together these used 4.4 vCPU-hours."]}}